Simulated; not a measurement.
{"formula": "Ca2Mg5Ag4", "space_group": "Fmmm", "property": "electric field gradients and quadrupole couplings", "method": {"name": "r²SCAN", "program": "dft", "known_error": "In our tests on 74 crystals, 83 quadrupole couplings of various elements lay typically 10% from the measured ones, and within 25% four times in five, though small ones can be far off."}, "notes": ["The gradients are for atoms at rest. Vzz is the tensor's principal value of largest size. A coupling is the size of eQVzz/h, for the isotope's tabulated quadrupole moment Q (Stone, IAEA, INDC(NDS)-0833, 2021). A site's number counts its element's sites in the structure's order."], "caution": "Some of these results are doubtful; see the notes after them.", "structure": {"cell": {"a": 5.966, "b": 9.749, "c": 17.772}, "sites": [["Ca", "8i", 0, 0, 0.3711], ["Mg", "4a", 0, 0, 0], ["Mg", "8e", 0.25, 0.25, 0], ["Mg", "8f", 0.25, 0.25, 0.25], ["Ag", "16m", 0, 0.1563, 0.1292]], "relaxed_in": "r²SCAN", "starting_structure": "a calculated one from the Alexandria database"}, "values": {"sites": {"Ca": {"Vzz_1e21_V_per_m2": 2.32, "asymmetry": 0.15, "isotope": "43Ca", "quadrupole_coupling_size_MHz": 2.28, "highest_NQR_line_MHz": 0.488}, "Mg1": {"Vzz_1e21_V_per_m2": 1.83, "asymmetry": 0.24, "Vzz_axis": "along a", "isotope": "25Mg", "quadrupole_coupling_size_MHz": 8.8, "highest_NQR_line_MHz": 2.61}, "Mg2": {"Vzz_1e21_V_per_m2": 1.47, "asymmetry": 0.53, "Vzz_axis": "at 59° to its shortest bond (to Mg)", "isotope": "25Mg", "quadrupole_coupling_size_MHz": 7.07, "highest_NQR_line_MHz": 2.02}, "Mg3": {"Vzz_1e21_V_per_m2": 2.21, "asymmetry": 0.11, "Vzz_axis": "along b", "isotope": "25Mg", "quadrupole_coupling_size_MHz": 10.6, "highest_NQR_line_MHz": 3.18}, "Ag": {"Vzz_1e21_V_per_m2": -2.43, "asymmetry": 0.52}}}, "ground_state": {"method": "r²SCAN", "program": "dft", "energy_above_hull_meV_per_atom": 97, "magnetic_order": "none"}, "notes_on_the_results": {"notes": ["At Mg2, a coarser mesh of k-points changes the gradient by 5%.", "At Ca and Ag, a coarser mesh of k-points may change the gradient by up to a quarter, or by 0.04 × 10²¹ V/m² where it is small."]}, "run_times": {"this_property": ["r²SCAN single point with electric field gradients, 2 runs (11 atoms): 9 s (375 k-points) and 18 s (768 k-points) on 16 vCPUs."]}}